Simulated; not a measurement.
{"formula": "TlAlGeS3", "space_group": "P2_1/m", "property": "point defect", "of": {"defect": "N on S's site", "site": ["S", "2e", 0.6422, 0.25, 0.3962]}, "method": {"name": "r²SCAN supercell at one k-point, searched from several starting structures in PBEsol, corrected for its size, and set against HSE06's band edges", "program": "VASP 6.6.1, with our DFT code for the band edges and the permittivity, and pydefect 0.10.1 for the correction", "known_error": "Twenty-four acceptors' levels were 0.26 eV from measured ones on average, and mostly too deep; formation energies were 0.5 eV off for Schottky and Frenkel pairs, nearly all in halides, and a like calculation of neutral oxygen vacancies was 0.8 eV off."}, "notes": ["Only the nearest neighbours are listed, so longer bonds may be left out.", "The remaining notes are on the crystal's structure and ground state.", "With spin–orbit coupling a gap in r²SCAN is usually too narrow, so it needn't be nearer the real one than the gap without."], "caution": "Some of these results are doubtful; see the notes after them.", "structure": {"cell": {"a": 8.073, "b": 3.593, "c": 10.081, "beta": 110.19}, "sites": [["Tl", "2e", 0.2228, 0.25, 0.2556], ["Al", "2e", 0.6257, 0.25, 0.1481], ["Ge", "2e", 0.1456, 0.25, 0.5592], ["S", "2e", 0.152, 0.25, 0.7917], ["S", "2e", 0.5937, 0.25, 0.9055], ["S", "2e", 0.6422, 0.25, 0.3962]], "relaxed_in": "r²SCAN", "starting_structure": "a calculated one from the Open Quantum Materials Database"}, "values": {"host_band_gap_eV": 1.11, "stable_charges": [0, -1], "transition_levels": [{"charges": "0/-1", "above_valence_band_eV": 0.01, "below_conduction_band_eV": 1.1, "kind": "shallow acceptor"}], "formation_energy_with_fermi_level_at_valence_band_top_eV": {"0": 1.77, "-1": 1.78}, "formation_energy_with_fermi_level_in_mid_gap_eV": 1.22, "growth_for_these_energies": {"favours_the_defect": "most", "chemical_potentials_from_elements_at_0_K_eV": {"N": -1.03, "S": -0.61}, "in_equilibrium_with": ["the phases into which the crystal would decompose, in its place", "elemental Ge", "N₂ gas at 1000 K and 1 bar", "solid Tl₃Al₇S₁₂ from the Materials Project", "solid TlAlS₂ from the Materials Project", "solid Tl₂Ge₂S₅ from the Materials Project"]}}, "ground_state": {"method": "r²SCAN", "program": "our DFT code", "energy_above_hull_meV_per_atom": 59, "magnetic_order": "none"}, "notes_on_the_results": {"notes": ["Charges from +1 to −1 were calculated, in a supercell of 48 atoms whose images lie 10.5 Å apart. There, at one mean-value k-point, away from Γ, VASP relaxed eleven defect structures with PBEsol, and then, with r²SCAN, the best at each charge that the defect held. A relaxation stops, often at its first step in the second functional, once it is predicted to gain under 4 meV more in the first or 8 meV in the second, and that gain is counted. One that runs out of steps may have up to 50 meV left. The size correction (after Kumagai and Oba) uses a static permittivity of 14 to 29 by axis. Of three sites it is on the one that is lowest at a charge of −1, by 0.52 and 0.59 eV in PBEsol. Its other charges were started only there, and on another site its levels may differ.", "Aligned by the mean electrostatic potential, HSE06's valence-band top lies 0.13 eV below r²SCAN's, and its conduction-band bottom 0.08 eV above r²SCAN's, whose gap is 0.90 eV with the supercell's settings. These values leave out spin–orbit coupling, which narrows the ground state's gap by 0.20 eV. Unless it is said below, a deep level stays put while those edges move, so its depth changes by that edge's shift.", "The level (0/−1) is shallow: no deeper state of its hole was found by a search that began in PBEsol, and a hydrogen-like model with a calculated band mass of 0.47 free-electron masses binds it by roughly 0.014 eV.", "At a charge of −1, it has 1 Al at 1.93 Å, 2 Ge at 1.94 Å and 1 Tl at 2.52 Å, where S had 2 Ge at 2.42 Å, 1 Al at 2.46 Å and 1 Tl at 3.19 Å, and lies 0.6 Å off the site, and one Tl atom has moved 1.1 Å towards the defect's site.", "These energies put the crystal 59 meV per atom above its competing phases of other formulas, so it is taken as level with them, which narrows the chemical potentials' range or fixes them.", "With the Fermi level at the valence-band top, the formation energy is 1.88 eV at a charge of +1. By these runs that charge is never stable, and in a larger cell the defect may not keep it.", "N₂ is taken as no richer than at 1000 K and 1 bar, and all else is at 0 K. No growth is in equilibrium with so unstable a crystal. Its own atoms' chemical potentials are on average 0.06 eV higher than those that are used, and one element's may be many times that, which would shift the formation energies, but not the levels.", "The remaining notes are on the crystal's structure and ground state.", "Without spin–orbit coupling, a narrow gap in r²SCAN of a compound of Sb, Te, Hg or Tl can be too wide as well as too narrow."]}, "run_times": {"this_property": ["Our DFT code, r²SCAN single point, 2 runs (12 atoms): 10 s (40 k-points) and 19 s (144 k-points) on 4 vCPUs (Intel Xeon).", "Our DFT code, HSE06 single point with band energies (12 atoms, 70 k-points, bands at 5 k-points): 5.9 min on 16 vCPUs (Intel Xeon).", "Our DFT code, r²SCAN single point with band energies (12 atoms, 70 k-points, bands at 4 k-points): 11 s on 4 vCPUs (Intel Xeon).", "Our DFT code, r²SCAN DFPT Γ-point phonons, permittivity and Born charges with their ground state (12 atoms, 72 k-points, further k-points of its own for the field's response): 58 s on 16 vCPUs (AMD EPYC).", "Our DFT code, r²SCAN DFPT Γ-point phonons with their ground state (12 atoms, 336 k-points): 74 s on 16 vCPUs (Intel Xeon).", "pydefect, finite-size charge corrections, 10 runs: 2 s each on 4 vCPUs (AMD EPYC), summing to 20 s.", "Its runs, timed or not, include those on the perfect crystal, and any on an element, but not those behind its hull of competing phases."]}}